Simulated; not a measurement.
{"formula": "Hf4MnN2", "space_group": "Cmcm", "property": "altermagnetism and spin splitting", "method": {"name": "r²SCAN", "program": "dft", "known_error": "Its classing of a given order agreed with a second analysis for all 137 antiferromagnets in our tests, so it is as sure as the calculated order and structure."}, "notes": ["The values leave out spin–orbit coupling.", "The remaining notes are on the crystal's structure and ground state.", "r²SCAN can give a metal moments that are too large, or that the real one lacks, and can choose the wrong order."], "structure": {"cell": {"a": 3.259, "b": 11.016, "c": 11.483}, "sites": [["Hf", "4a", 0, 0, 0], ["Hf", "4c", 0, 0.4262, 0.25], ["Hf", "8f", 0, 0.268, 0.6119], ["Mn", "4c", 0, 0.1063, 0.25], ["N", "8f", 0, 0.3656, 0.0573]], "relaxed_in": "r²SCAN", "starting_structure": "a calculated one from the Alexandria database"}, "values": {"is_altermagnet": false, "largest_spin_moment_within_a_sphere_μB": 2.45}, "ground_state": {"method": "r²SCAN", "program": "dft", "energy_above_hull_meV_per_atom": 62, "magnetic_order": "antiferromagnetic"}, "notes_on_the_results": {"notes": ["In the calculated order, spins are parallel out to 5.74 Å, and opposed in all of the Mn–Mn pairs at 6.20 Å and in none at 6.52 Å. The real crystal's pattern can be another.", "It isn't an altermagnet, since an inversion takes one spin's atoms to the other's, which makes the two spins' bands the same at every k-point. None of the orders that were searched is one."]}}